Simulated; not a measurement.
{"formula": "Ti2PdPtSn2", "space_group": "Pm", "property": "Bader charges", "method": {"name": "r²SCAN, with Bader's analysis of the density", "program": "our DFT code", "known_error": "In our tests on over 100 crystals, our DFT code's and VASP's mean charges of an element differed by 0.01 e in the median, and by about 0.3 e at most, in perchlorates, where our DFT code's match a calculation with all the electrons."}, "notes": ["Sites are numbered by element in the order of the structure's list, and are given only where an element's atoms differ by 0.05 e or more.", "A Bader charge is not an oxidation state: in a salt it's usually smaller, and in an alloy it also counts how the atoms share the space.", "Our own script averages the atoms' charges, and gives any maximum of the density on a bond between two like atoms of a non-metal or metalloid to those atoms.", "The values leave out spin–orbit coupling.", "The remaining notes are on the crystal's structure and ground state.", "In an intermetallic compound, boride, carbide or silicide of a transition metal, the gap in r²SCAN can be too wide as well as too narrow."], "values": {"mean_charges_e": {"Ti": 1.51, "Pd": -1.48, "Pt": -1.89, "Sn": 0.18}, "charges_of_unlike_sites_e": {"Ti1": 1.53, "Ti2": 1.52, "Ti3": 1.51, "Ti4": 1.46, "Ti5": 1.51, "Ti6": 1.49, "Ti7": 1.53, "Ti8": 1.5, "Sn1": 0.18, "Sn2": 0.08, "Sn3": 0.28, "Sn4": 0.18, "Sn5": 0.37, "Sn6": 0.18, "Sn7": 0.09, "Sn8": 0.08}, "mean_basin_volumes_Å3": {"Ti": 11.4, "Pd": 23.3, "Pt": 26.6, "Sn": 22.6}}, "structure": {"cell": {"a": 7.569, "b": 4.37, "c": 14.491, "beta": 100.01}, "sites": [["Ti", "1a", 0, 0, 0], ["Ti", "1a", 0.2484, 0, 0.75], ["Ti", "1a", 0.4976, 0, 0.4989], ["Ti", "1a", 0.7495, 0, 0.2496], ["Ti", "1b", 0.0032, 0.5, 0.5011], ["Ti", "1b", 0.2516, 0.5, 0.2509], ["Ti", "1b", 0.501, 0.5, 1.0001], ["Ti", "1b", 0.7529, 0.5, 0.7509], ["Pd", "1a", 0.0631, 0, 0.1878], ["Pd", "1a", 0.5629, 0, 0.6876], ["Pd", "1a", 0.8129, 0, 0.4376], ["Pd", "1b", 0.5629, 0.5, 0.1877], ["Pt", "1a", 0.3131, 0, 0.9378], ["Pt", "1b", 0.063, 0.5, 0.6878], ["Pt", "1b", 0.3127, 0.5, 0.4375], ["Pt", "1b", 0.8132, 0.5, 0.9379], ["Sn", "1a", 0.1218, 0, 0.374], ["Sn", "1a", 0.3757, 0, 0.1266], ["Sn", "1a", 0.6248, 0, 0.8738], ["Sn", "1a", 0.8719, 0, 0.6238], ["Sn", "1b", 0.1261, 0.5, 0.8756], ["Sn", "1b", 0.3791, 0.5, 0.6262], ["Sn", "1b", 0.6285, 0.5, 0.3749], ["Sn", "1b", 0.8763, 0.5, 0.1268]], "relaxed_in": "r²SCAN", "starting_structure": "a calculated one from the Open Quantum Materials Database"}, "ground_state": {"method": "r²SCAN", "program": "our DFT code", "energy_above_hull_meV_per_atom": 1, "magnetic_order": "none"}, "run_times": {"this_property": ["Our DFT code, r²SCAN single point with Bader charges (24 atoms, 80 k-points): 44 s on 16 vCPUs (AMD EPYC)."]}}